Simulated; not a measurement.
{"formula": "K2(HF)4(HF2)F", "space_group": "P2_1/c", "property": "orbital make-up of the electronic states", "method": {"name": "r²SCAN, with Löwdin's projections of the states", "program": "our DFT code", "known_error": "In our tests on 61 crystals, our DFT code and VASP agreed within 0.05 eV on a centre and 1 point on a share nine times in ten, but another choice of orbitals often changes a share by 10 to 60% of itself, and typically moves a centre by 0.1 eV, or by 0.3 for an early metal's d and 0.7 for a metal's p."}, "notes": ["Our DFT code projects the states on free atoms' orbitals, made orthogonal by Löwdin's method, and our own script averages over energy, so counts and shares are approximate.", "A shell's centre is the mean energy of the middle 80% of its filled states, over all its element's atoms, and its marks are the means around their 10% and 90% points. Its count includes its share of the bonds, so a formally empty shell has one too.", "What a shell has below the lowest energy that is counted, as in the 2s bands of N, O and F, is left out, so its count can be short.", "Energies are from the valence-band top, and states are counted down to −12 eV, or −17 for K 3p. A shell may have gaps between its marks, so its centre is a mean and needn't be a level. Weight in a distant band can pull a mark far out, and the centre too.", "The shares of the highest filled and the lowest empty state are means over any states that are degenerate with them. Those within 0.3 eV can differ, since a flatter band nearby can outweigh that state.", "The remaining notes are on the crystal's structure and ground state.", "The gap of a halide in r²SCAN is typically 25 to 35% too narrow, by our tests."], "caution": "Some of these results are doubtful; see the notes after them.", "values": {"filled_shells": {"K 3p": {"electrons_per_atom": 6.0, "centre_eV": -8.57, "lower_mark_eV": -8.7, "upper_mark_eV": -8.5}, "H 1s": {"electrons_per_atom": 0.3, "centre_eV": -4.82, "lower_mark_eV": -5.6, "upper_mark_eV": -4.1}, "F 2p": {"electrons_per_atom": 5.7, "centre_eV": -1.3, "lower_mark_eV": -4.7, "upper_mark_eV": -0.2}}, "shares_within_0.3_eV_of_the_valence_band_top_percent": {"F 2p": 99, "the rest": 1}, "shares_within_0.3_eV_of_the_conduction_band_bottom_percent": {"H 1s": 12, "F 2p": 2, "the rest": 86}, "shares_of_the_highest_filled_state_percent": {"F 2p": 99, "the rest": 1}, "shares_of_the_lowest_empty_state_percent": {"H 1s": 11, "F 2p": 1, "the rest": 87}}, "structure": {"cell": {"a": 9.928, "b": 8.264, "c": 8.253, "beta": 101.79}, "sites": [["K", "4e", -0.0029, 0.2493, -0.001], ["K", "4e", 0.4625, 0.734, 0.3653], ["H", "4e", 0.1514, 0.4949, 0.7892], ["H", "4e", 0.1588, 0.5295, 0.2887], ["H", "4e", 0.2879, 0.5174, 0.0246], ["H", "4e", 0.2691, 0.1991, 0.8171], ["H", "4e", 0.2848, 0.5212, 0.62], ["F", "4e", 0.1501, 0.0049, 0.4247], ["F", "4e", 0.1435, 0.1266, 0.7844], ["F", "4e", 0.1506, 0.0048, 0.1492], ["F", "4e", 0.1674, 0.6531, 0.2913], ["F", "4e", 0.3605, 0.2538, 0.8416], ["F", "4e", 0.378, 0.5469, 0.6056], ["F", "4e", 0.3798, 0.5422, 0.0858]], "relaxed_in": "r²SCAN", "starting_structure": "a measured one from the Crystallography Open Database"}, "ground_state": {"method": "r²SCAN", "program": "our DFT code", "energy_above_hull_meV_per_atom": 0, "magnetic_order": "none"}, "notes_on_the_results": {"notes": ["The highest energy at which K 3p holds most of the states is −8.44 eV, and the next band begins 2.75 eV above that.", "The rest of the states lies in shells that aren't named, such as most elements' outer s, or in no orbital, as between the atoms. At the conduction-band bottom it is so large that the named shells are a poor description. Most metals' empty p shells aren't projected on, so their neighbours' counts and shares take in part of that weight."]}, "run_times": {"this_property": ["Our DFT code, r²SCAN single point with density of states (56 atoms, 3×3×3 k-mesh, 294-point k-mesh for the density of states): 1.9 min on 16 vCPUs (AMD EPYC)."]}}